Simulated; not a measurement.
{"property": "core-level binding energies and their shifts (XPS)", "surface": "hydroxylated α-Al₂O₃(0001), with 15.3 bridging OH per nm²", "species": "What this step leaves on the surface.", "step": "First ligand exchange, on hydroxylated α-Al₂O₃(0001), with 15.3 bridging OH per nm²: SiHCl₃ binds at O–H and loses Cl as HCl", "equation": "O–H* + SiHCl₃ → O–SiHCl₂* + HCl", "notation": "A star marks what is bound to the surface.", "molecules": ["SiHCl₃, trichlorosilane (TCS)", "HCl, hydrogen chloride"], "structure_from": "r²SCAN+rVV10 in our DFT code relaxed it, after a search with a learned potential. In that functional the step's energy is -0.51 eV, where a negative one is downhill. That doesn't show that the step occurs, and the product may have lower forms.", "series": ["Core levels after a step on several surfaces: SiHCl₃ binds at X–H and loses Cl as HCl, changing the surface", "Core levels after a step on hydroxylated α-Al₂O₃(0001), with 15.3 bridging OH per nm²: SiHL₃ binds at O–H and loses L as HL, changing the ligand L", "Core levels after a step on hydroxylated α-Al₂O₃(0001), with 15.3 bridging OH per nm²: a precursor of Si binds at O–H and loses Cl as HCl, changing the rest of the precursor", "Core levels after a step on hydroxylated α-Al₂O₃(0001), with 15.3 bridging OH per nm²: SiHCl₃ loses one Cl after another, the first as it arrives from the gas, changing the number of ligands already lost"], "slab": "The slab was cut from the bulk crystal, with 4 Al–O₃–Al layers, of which the lowest is held. Each outer Al was replaced by three H. Its back is bare and relaxed. Here its cell has 49 Al, 84 O, 21 H, Si and 2 Cl in all, on 1.37 nm², which makes 0.73 of the added species per nm².", "definition": "A binding energy is the energy that takes one electron out of that atom's core shell, with the other electrons relaxed and the nuclei held, as in the main line of an X-ray photoelectron spectrum (XPS). It counts from the clean face's vacuum level, with the substrate's own lines held where they are on the clean face, as spectra are aligned in practice. A measured spectrum counts from the sample's Fermi level, and so lies several eV lower, so it's the distances between the lines here, the substrate's included, that compare with one. A shift is this line less the other, so that a positive one is a higher binding energy. Its initial-state part is the change in the depth of the shell's Kohn–Sham level without a hole, and its final-state part is the rest, which is negative where the hole is better screened. Satellites, multiplets and vibrations are left out.", "method": "Plane-wave PAW DFT in VASP 6.6.1, in r²SCAN, HSE06 and PBEsol, all on that one structure, with a cutoff of 450 eV, real-space projectors, Gaussian smearing of 0.05 eV, the Γ point, and the Coulomb kernel cut off across the vacuum. The PAW files are Al_GW, O, H, Si_GW and Cl_GW. Each energy is the difference of two self-consistent total energies, with and without the hole (ΔSCF). The hole is spherical and has no spin, and the rest of the core is frozen. The runs have no spin. The electron leaves the slab. Our own classical correction turns the thin slab, with a hole in every cell, into a thick solid with one hole. It treats the hole as a charge in a layered dielectric (after Komsa and Pasquarello, Phys. Rev. Lett. 110, 095505, 2013), whose permittivity is the slab's own answer to a field in r²SCAN. With a hole the bands' fillings are held, with few or no empty bands, so VASP's warnings of too few bands and of their order are expected. The energy is minimised until a step gains under 3 meV, or for at most 16 steps (twice, if those still gain over 30), in PBEsol from the ground state's orbitals, and then in each other functional from the last one's. That aims at the state which grows out of the ground state, though where the hole pulls an empty level down, electrons can drift into it. Charges are Bader's, from critic2, and count the hole's own. They're only a rough guide to a shift, since a hole makes its atom's basin swell, and the border between two atoms of one element moves easily. So a species' gain of Bader electrons overstates what the hole draws from the slab, most of all where its atom is bonded to the surface. A bond here is a distance within about 0.4 Å of the sum of two covalent radii. For H that is 0.3 Å, so a line's fragment may be named without an H that bridges to the surface.", "scale": "The calculation gives only differences, so each functional is made to match one measured line of each element, which no shift depends on: Si 2p3/2 at 107.1 eV in SiH4 gas (our estimate from the 107.3 eV that Ozaki et al., 2016 give for Si 2p, which we take for the doublet's centre); Cl 2p3/2 at 207.39 eV in HCl gas (as given by Beach, 1985); O 1s at 539.9 eV in H2O gas (as given by Ozaki et al., 2016); Al 2p3/2 at 72.7 eV from the Fermi level in aluminium (as given by Preobrajenski et al., 2021), with HSE06 made to match r²SCAN on AlCl3 gas instead. ", "known_errors": "Our lab check was on OH, water and small molecules on oxides, half of them on TiO₂. r²SCAN missed 14 measured shifts between two lines of one element in one sample by 0.30 eV on average, or 11% of their mean size (HSE06 by 0.31 eV and PBEsol by 0.29 eV), and by 1.1 at most, and had the right sign in 14 of the 14 of 0.2 eV or more. It missed 4 distances between lines of unlike elements by 0.34 eV on average, or 0.16% (HSE06 by 0.26 eV and PBEsol by 0.53 eV), and by 0.5 at most. That met our own marks. It had no case like this one, with such a species on this sort of substrate, so these values' errors may be larger. The scale of Al is set in a metallic crystal, and carries over to other materials less well. On such scales r²SCAN's binding energies of gases were off from measurements by -0.1 to +0.1 eV for Sn, -1.2 to -0.3 eV for Ti, -1.1 to -0.3 eV for Cr, +0.3 to +0.4 eV for Fe and +0.2 to +0.9 eV for Co (at most 0.3%), and no other element was tested. A distance between such a line and another element's has that error too, and shifts between like compounds should be surer. On the molecules by which we chose the PAW files, r²SCAN's shifts differed on average from those of all-electron PySCF, whose whole core relaxes, by 0.18 eV for Si (7%; 6 molecules; 0.11 eV in the final-state part alone), 0.09 eV for Cl (3%; 7 molecules; 0.03 eV in the final-state part alone), 0.03 eV for O (2%; 8 molecules; 0.05 eV in the final-state part alone) and 0.15 eV for Al (6%; 6 molecules; 0.09 eV in the final-state part alone). In tests on a few insulators and semiconductors, a line moved by 0.03 eV on average and 0.16 at most with the holes twice as far apart, at the same coverage (21 holes, in PBEsol); by 0.03 eV on average and 0.10 at most with a thicker slab (9 holes, in PBEsol); by 0.01 eV on average and 0.08 at most with a finer k-mesh (15 holes, in PBEsol); by 0.03 eV on average and 0.13 at most with a cutoff of 600 eV and exact projectors (9 holes, in r²SCAN). Between our thin slabs of one compound, the distance of the substrate's own lines from each other varies by up to about 0.4 eV (0.7 in SrTiO₃). No shift of a surface species from a free molecule was checked against measurements, and such a one also has the error of the face's vacuum level. The lines are for this coverage, and include the field of the species in the other cells. In three PBEsol tests outside metals, a quarter of the coverage moved a line by 0.14 to 0.37 eV, or 14 to 27% of the species' change to the vacuum level. A line also depends on its structure: bonds 0.02 Å shorter moved one molecule's Hf 4f by 0.22 eV.", "substrate": {"about": "Its own lines are of a hole on one atom near the clean slab's middle, which is only 4 Å under its outermost atoms, moved by their initial-state shifts to the mean of that element's atoms there.", "binding_energy_eV": {"Al 2p3/2": {"r²SCAN": 77.52, "HSE06": 77.42, "PBEsol": 77.28}, "O 1s": {"r²SCAN": 534.24, "HSE06": 534.16, "PBEsol": 534.34}}, "standard_deviation_of_those_atoms'_levels_in_r²SCAN_eV": {"Al": 0.13, "O": 0.04}, "electronic_permittivity_in_the_slab's_middle_in_r²SCAN": 3.1, "change_of_the_vacuum_level_from_the_clean_face's_in_r²SCAN_eV": 0.77}, "lines": [{"line": "Si 2p3/2", "atom": "Si1", "which_is": "Si in Cl2HSi, bonded to H and 2 Cl, and to O of the surface", "atoms_like_it_with_itself": 1, "bond_lengths_ang": {"H": [1.46], "Cl": [2.09, 2.09], "surface O": [1.6]}, "height_over_the_clean_face's_outermost_heavy_atom_ang": 1.7, "binding_energy_eV": {"r²SCAN": 106.77, "HSE06": 106.82, "PBEsol": 106.59}, "shifts": [{"from": "free SiHCl3's Si bonded to H and 3 Cl", "eV": {"r²SCAN": -2.77, "HSE06": -2.78, "PBEsol": -2.79}, "initial-state_part_in_r²SCAN_eV": -1.92, "final-state_part_in_r²SCAN_eV": -0.85}], "in_r²SCAN": {"bader_charge_without_and_with_the_hole_e": [2.92, 2.48], "species'_gain_of_bader_electrons_with_the_hole": 0.31, "correction_for_the_hole's_images_already_included_eV": 2.44}}, {"line": "Cl 2p3/2", "atom": "Cl2", "which_is": "Cl in Cl2HSi, bonded to Si", "atoms_like_it_with_itself": 2, "bond_lengths_ang": {"Si": [2.09]}, "hydrogen_bonds": ["accepted from O, 2.38 Å from the H"], "height_over_the_clean_face's_outermost_heavy_atom_ang": 2.7, "binding_energy_eV": {"r²SCAN": 204.1, "HSE06": 204.07, "PBEsol": 204.08}, "shifts": [{"from": "free SiHCl3's Cl bonded to Si", "eV": {"r²SCAN": -2.51, "HSE06": -2.52, "PBEsol": -2.51}, "initial-state_part_in_r²SCAN_eV": -1.53, "final-state_part_in_r²SCAN_eV": -0.98}], "in_r²SCAN": {"bader_charge_without_and_with_the_hole_e": [-0.77, 0.01], "species'_gain_of_bader_electrons_with_the_hole": 0.14, "correction_for_the_hole's_images_already_included_eV": 2.52}}, {"line": "O 1s", "atom": "O3", "which_is": "surface O bonded to 2 Al, and to Si of the species", "atoms_like_it_with_itself": 1, "bond_lengths_ang": {"Al": [1.85, 2.08], "species Si": [1.6]}, "hydrogen_bonds": ["accepted from O, 2.28 Å from the H"], "height_over_the_clean_face's_outermost_heavy_atom_ang": 0.2, "binding_energy_eV": {"r²SCAN": 535.4, "HSE06": 535.32, "PBEsol": 535.46}, "shifts": [{"from": "the substrate's own line", "eV": {"r²SCAN": 1.16, "HSE06": 1.16, "PBEsol": 1.11}, "initial-state_part_in_r²SCAN_eV": 0.89, "final-state_part_in_r²SCAN_eV": 0.27}], "in_r²SCAN": {"bader_charge_without_and_with_the_hole_e": [-1.62, -0.93], "correction_for_the_hole's_images_already_included_eV": 2.29}}], "agreement_of_the_functionals": {"shifts_whose_sign_they_agree_on": 3, "shifts_whose_sign_they_disagree_on": 0, "their_mean_span": "0.03 eV, or 1% of the shifts' mean size"}, "clean_face's_top_atoms'_binding_energies_in_r²SCAN_eV": ["O bonded to H and 2 Al, 0.0 Å deep: 535.89", "O bonded to 4 Al, 2.2 Å deep: 534.48"], "structure": {"about": "In Å, with z along the outward normal. The atoms with lines are numbered, and the rest of the species and the slab's nearest atoms follow.", "cell_ang": [[12.576, 0.0, 0.0], [-6.288, 10.891, 0.0], [0.0, 0.0, 20.0]], "atoms": ["Si1 0.00 0.00 0.00", "Cl2 -1.51 1.08 0.95", "O3 0.02 0.30 -1.57", "H -0.18 -1.37 0.47", "Cl 1.69 0.67 1.02", "Al 1.08 1.40 -2.63", "Al 0.20 -1.22 -2.98", "H 2.79 1.00 -0.93", "H -2.25 0.47 -1.75", "H -1.73 2.58 -0.89", "H -0.56 -2.87 -1.43", "O -0.97 -2.06 -1.76", "O 1.58 -1.75 -1.77", "O 1.33 -0.07 -3.88", "O 2.63 0.90 -1.87", "O 0.66 2.92 -1.74", "H 2.33 -1.14 -1.74", "O -0.31 1.84 -3.88", "O -1.39 -0.77 -3.88", "O -1.90 2.47 -1.82", "O -2.95 -0.20 -1.77", "H -4.18 1.53 -0.92", "Al -2.52 -1.73 -2.64", "Al -0.72 3.44 -2.97", "H 1.41 3.54 -1.70"]}, "run_times": ["the ground state of a slab in VASP, in PBEsol and then r²SCAN and then HSE06, with its answer to a field (157 atoms): 2,502 s on 16 vCPUs (AMD EPYC).", "a core hole of a slab in VASP, in PBEsol and then r²SCAN and then HSE06, 3 runs (157 atoms): 765 to 969 s each on 16 vCPUs (AMD EPYC)."]}